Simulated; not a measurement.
{"formula": "YPdGa4", "space_group": "Cmcm", "property": "electric field gradients and quadrupole couplings", "method": {"name": "r²SCAN", "program": "our DFT code", "known_error": "In our tests on 74 crystals, 83 quadrupole couplings of various elements lay typically 10% from the measured ones, and within 25% four times in five, though small ones can be far off."}, "notes": ["The gradients are for atoms at rest. Vzz is the tensor's principal value of largest size. A coupling is the size of eQVzz/h, for the isotope's tabulated quadrupole moment Q (Stone, IAEA, INDC(NDS)-0833, 2021). A site's number counts its element's sites in the structure's order.", "The gradient at Pd is what is left of large parts that cancel. In our repeats of gradients over 0.3 × 10²¹ V/m² that passed our other checks, our DFT code's and VASP's sizes differed by over a quarter at 3 of 36 sites of Pd and 12 of 55 of Pt."], "caution": "Some of these results are doubtful; see the notes after them.", "structure": {"cell": {"a": 4.219, "b": 15.387, "c": 6.659}, "sites": [["Y", "4c", 0, 0.3789, 0.25], ["Pd", "4c", 0, 0.7229, 0.25], ["Ga", "4a", 0, 0, 0], ["Ga", "4c", 0, 0.5636, 0.25], ["Ga", "8f", 0, 0.1767, 0.0515]], "relaxed_in": "r²SCAN", "starting_structure": "a guess, made by putting other elements into another crystal's structure, and relaxing or resizing it with learned potentials"}, "values": {"sites": {"Y": {"Vzz_1e21_V_per_m2": 4.59, "asymmetry": 0.33}, "Pd": {"Vzz_1e21_V_per_m2": 2.32, "asymmetry": 0.58, "isotope": "105Pd", "quadrupole_coupling_size_MHz": 37.0, "highest_NQR_line_MHz": 10.5}, "Ga1": {"Vzz_1e21_V_per_m2": -5.53, "asymmetry": 0.87, "Vzz_axis": "at 20° to its shortest bond (to Ga)", "isotope": "69Ga", "quadrupole_coupling_size_MHz": 22.9, "highest_NQR_line_MHz": 12.8}, "Ga2": {"Vzz_1e21_V_per_m2": -10.1, "asymmetry": 0.07, "Vzz_axis": "along b (towards a neighbouring Pd)", "isotope": "69Ga", "quadrupole_coupling_size_MHz": 41.9, "highest_NQR_line_MHz": 21.0}, "Ga3": {"Vzz_1e21_V_per_m2": 5.03, "asymmetry": 0.83, "Vzz_axis": "at 44° to its shortest bond (to Pd)", "isotope": "69Ga", "quadrupole_coupling_size_MHz": 20.8, "highest_NQR_line_MHz": 11.5}}}, "ground_state": {"method": "r²SCAN", "program": "our DFT code", "energy_above_hull_meV_per_atom": 26, "magnetic_order": "none"}, "notes_on_the_results": {"notes": ["By Löwdin's projections, Ga1's p orbital along the axis of Vzz holds 0.76 electrons, and the two across it 0.64 each on average; Ga2's p orbital along the axis of Vzz holds 0.81 electrons, and the two across it 0.62 each on average; Ga3's p orbital along the axis of Vzz holds 0.67 electrons, and the two across it 0.78 each on average. These counts move charge from anions to cations, so they compare only between sites with like neighbours, and to about 0.03 electron. In our tests an imbalance of under 0.2 electron followed the gradient poorly.", "At Y and Pd, a coarser mesh of k-points may change the gradient by up to a quarter, or by 0.04 × 10²¹ V/m² where it is small.", "Where the asymmetry is near 1, Vzz's sign and axis say little."]}, "run_times": {"this_property": ["Our DFT code, r²SCAN single point with electric field gradients, 2 runs (12 atoms): 11 s (480 k-points) and 17 s (900 k-points) on 16 vCPUs (AMD EPYC).", "Our DFT code, r²SCAN single point (12 atoms, 480 k-points): 14 s on 16 vCPUs (AMD EPYC).", "Together these used 11 vCPU-minutes."]}}